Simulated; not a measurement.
{"property": "capture of carriers at a defect's level", "host": "β-Si₃N₄", "formula": "Si3N4", "space_group": "P6_3/m", "defect": "Tc on a site of Si", "symbol": "Tc_Si", "level": "(+1/0)", "series": ["Capture at the levels of Tc_Si in β-Si₃N₄", "Capture at the (+1/0) level of Tc_Si in β-Si₃N₄, alone and with a neighbouring defect", "Capture at the (+1/0) level of defects on a site of Si in β-Si₃N₄", "Capture at the (+1/0) level of Tc on a cation's site, in several hosts"], "method": "Every value is calculated by DFT, and not measured, in our plane-wave PAW DFT code. Each is under its method's name: the screened hybrid HSE06; DD-r²SCAN, which is r²SCAN with a share of 1/ε∞ = 0.248 of unscreened exact exchange; the middle-range hybrid HISS; or plain r²SCAN, whose gap is too narrow. The cell has 168 sites, on r²SCAN's lattice, with one mean-value k-point and smooth cutoffs centred on 480 eV (HSE06 and HISS) and 510 eV (DD-r²SCAN and r²SCAN). Each charge's start came from a search of many sites, shapes and spins in r²SCAN and HSE06. HSE06 relaxed those starts. To find two states that a downhill path joins, one charge's structure is then given the other charge and relaxed. Each method relaxed both states at those spins, and followed each along the line through the minima, with closed shells kept unpolarised. Lower electronic states were searched for at both minima's structures, and not at the other points. The points take a looser SCF tolerance than the default, which moved a test's energy by under 0.2 meV. Where the carrier leaves its orbital on the defect, the difference of the two curves is extended as a straight line. Levels have Kumagai and Oba's correction (Phys. Rev. B 89, 195205), and count from that method's own band edges. The ions beyond the cell are added, as a second vibration that a point charge displaces, to the relaxation energies, Huang–Rhys factors, light, barriers and cross-sections. Cross-sections follow Alkauskas, Yan and Van de Walle (Phys. Rev. B 90, 075202), on each method's anharmonic curves. All take HSE06's electron–phonon coupling with the bands within 26 meV of the edge, uncorrected for the cell's charge, and a point charge's Sommerfeld factor at HSE06's harmonic mean mass. That analysis is by our own code. There is no spin–orbit coupling, dispersion term, vibrational entropy or narrowing of the gap by vibrations.", "lab_check": {"result": "This kind missed most of the marks that were set before it was compared with measurements. Only its levels passed. The figures are HSE06's, mostly for Si, Ge and GaN, and no gate oxide or silicon nitride was checked.", "levels": "Passed in HSE06 and DD-r²SCAN, and missed in the other two. 55 of 57 were found, and missed by 0.13 eV on average (10% of the gap), and by up to 0.67. DD-r²SCAN's missed by 0.13, HISS's by 0.18 and r²SCAN's by 0.28. Differences within a host missed by 0.14 eV, which is 90% of their mean size, though those over 0.2 eV had the right sign in 93% of pairs. The only three in oxides (Ga₂O₃ and ZnO) were all about 0.4 eV too shallow (34 to 71% of their depth). HSE06's gaps of GaN and AlN are 8% too narrow, and the other hybrids' 5 to 16% too wide. Oxides' gaps may be further off.", "relaxation_energies": "Missed. 20 were too large by 0.17 eV on average (53% of the measured mean), as an offset and not a factor, and the other hybrids' were larger still. In GaN about 0.07 eV of that comes from how the measured ones are defined. Changes within a host were good to 28%, and those over 0.1 eV had the right sign in 96% of pairs. Ten phonon energies were 37% too low, largely as they leave out the ions beyond the cell.", "light": "Missed. All 16 energies were too low, by 0.45 eV on average (17%; DD-r²SCAN's missed by 12% and HISS's by 11%) and by up to 1.3 in ZnO, though changes over 0.2 eV within a host all had the right sign. Ten widths in GaN were within 11% on average, but their order was unreliable.", "cross_sections": "Missed badly. 30 of 44 got a value. The 16 that release under three times their relaxation energy were off by a median factor of 10, and by up to 10⁵. The other 14 were off by a median factor of about 6,000, and by up to 10¹⁰ or more, nearly all too low, as were all 7 at attractive centres.", "barriers": "Missed. The cross-sections' own had a value for only 11, which missed by 0.02 eV on average, or as much as their size. Of the 16 classical barriers on the curves, 8 were under 0.1 eV, and the rest were 0.12 to 2.3 eV. So a high barrier or a small cross-section here doesn't show that the real capture is slow."}, "known_error": "A random sample, of 69 levels of 25 defects, was repeated in HSE06 in a cell about twice as large, at one k-point. In gaps over 2 eV the levels moved by 0.3% of the gap on average, the relaxation energies by 1.5% of their mean and the barriers by 5% of theirs. In narrower gaps those were 1.3%, 7% and 27%, the last mostly in a few cases. Cross-sections typically moved under twofold, but at worst by over 10⁵ (in Ge). By the later, fuller set of those repeats, about one in nine distances between the minima, and one in seven Huang–Rhys factors, moved by 10% or more. Searching 26 crossings in all coordinates changed their barriers by about 20% of their mean, and lowered 5 by over 0.1 eV. In a small cell, VASP's HSE06 repeated 172 sums of the two relaxation energies to 0.3% of their mean in the wider gaps, and to 0.5% in the narrower. In one more it ended in another electronic state, and was 55% higher. A barrier that rests on an extended curve is rough. Searching 47 defects again, with three times the random moves, found a state that was over 0.1 eV lower at 5 of their 154 stable charges (3%), all in oxides.", "definitions": "Q is the mass-weighted distance along the straight line from the higher charge's minimum (x = 0) to the lower's (x = 1). A charge's relaxation energy is its energy at the other's structure above its own minimum. Its phonon energy is from the cell's curvature along Q about that minimum, and its Huang–Rhys factor counts the phonons in its relaxation. A barrier on the curves is the least classical energy at which the two states meet, with the carrier at its band's edge. Tunnelling or a crossing off the line can make a real activation energy far lower, and a repulsive centre's field adds to it. Marcus's is (released − λ)²/4λ, for the mean relaxation energy λ, where the two are within twofold. A capture is inverted if it releases more than the final charge's relaxation energy. Light's energies are vertical ones, between the level and that band's edge. They're given where they lie in the gap and both charges keep the carrier on the defect, and don't show that it glows. A width is at half height, for a Gaussian. It takes one vibration along the line for all those in the cell, and so is narrower than they would give wherever soft and stiff ones both take part. A cross-section is for direct capture by many phonons alone, into one final structure, and is the coefficient over √(3kT/m), with the density-of-states mass. It leaves out capture through excited or hydrogen-like states, other vibrations, Auger capture and light, so a real one can be far larger. The carrier is taken to be in its band, though many oxides trap holes by themselves. A host's atom between the sites, with an empty site beside it, has sometimes just swung aside by about 1 Å, with its bonds whole. A small v is a vacancy.", "band_gap_eV": {"HSE06": 5.77, "DD-r²SCAN": 6.95, "HISS": 6.62, "r²SCAN": 4.99}, "level_above_valence_band_eV": {"HSE06": 1.67, "DD-r²SCAN": 2.22, "HISS": 1.95, "r²SCAN": 1.3}, "distance_between_the_minima_u½Å": {"HSE06": 1.15, "DD-r²SCAN": 1.13, "HISS": 1.04, "r²SCAN": 1.18}, "longest_move_of_an_atom_Å": {"HSE06": 0.09, "DD-r²SCAN": 0.09, "HISS": 0.08, "r²SCAN": 0.1}, "part_of_each_relaxation_energy_from_ions_beyond_the_cell_eV": 0.21, "states": [{"charge": 1, "net_spin_μB": 2, "structure_in_HSE06": "One Tc lies on a 4-fold site of Si, with 4 N at 1.83 to 1.92 Å.", "relaxation_energy_eV": {"HSE06": 0.59, "DD-r²SCAN": 0.62, "HISS": 0.64, "r²SCAN": 0.56}, "phonon_energy_meV": {"HSE06": 50, "DD-r²SCAN": 53, "HISS": 59, "r²SCAN": 46}, "Huang_Rhys_factor": {"HSE06": 9.3, "DD-r²SCAN": 9.4, "HISS": 9.0, "r²SCAN": 9.2}}, {"charge": 0, "net_spin_μB": 1, "structure_in_HSE06": "One Tc lies on a 4-fold site of Si, with 4 N at 1.87 to 2.01 Å.", "relaxation_energy_eV": {"HSE06": 0.59, "DD-r²SCAN": 0.62, "HISS": 0.65, "r²SCAN": 0.56}, "phonon_energy_meV": {"HSE06": 50, "DD-r²SCAN": 53, "HISS": 59, "r²SCAN": 47}, "Huang_Rhys_factor": {"HSE06": 9.3, "DD-r²SCAN": 9.5, "HISS": 9.1, "r²SCAN": 9.2}}], "electron_capture": {"reaction": "Tc_Si(+1) + e⁻ → Tc_Si(0)", "centre": "attractive", "energy_released_eV": {"HSE06": 4.09, "DD-r²SCAN": 4.73, "HISS": 4.67, "r²SCAN": 3.69}, "barrier_on_the_curves_eV": {"HSE06": "over 2.5", "DD-r²SCAN": "over 2.5", "HISS": "over 2.5", "r²SCAN": "over 2.5"}, "Marcus's_barrier_eV": {"HSE06": "over 2.5", "DD-r²SCAN": "over 2.5", "HISS": "over 2.5", "r²SCAN": "over 2.5"}, "emitted_light_eV": {"HSE06": 3.5, "DD-r²SCAN": 4.11, "HISS": 4.02, "r²SCAN": 3.13}, "its_width_at_0_K_eV": {"HSE06": 0.5, "DD-r²SCAN": 0.52, "HISS": 0.54, "r²SCAN": 0.49}, "absorbed_light_that_frees_the_carrier_eV": {"HSE06": 4.69, "DD-r²SCAN": 5.35, "HISS": 5.31, "r²SCAN": 4.25}, "doubts_on_the_cross_section": "In HSE06 the capture releases over three times its relaxation energy, where one vibration gives far too little, and other routes usually take over. An attractive centre often captures much faster through its hydrogen-like states.", "direct_multiphonon_cross_section_at_300_K_cm²": {"HSE06": "under 1e-24", "DD-r²SCAN": "under 1e-24", "HISS": "under 1e-24", "r²SCAN": "under 1e-24"}, "in_HSE06": {"coupling_eV_per_u½Å": 0.012, "coupling_taken_at": "Tc_Si(0)", "Sommerfeld_factor_at_300_K": 14.0}}, "hole_capture": {"reaction": "Tc_Si(0) + h⁺ → Tc_Si(+1)", "centre": "neutral", "energy_released_eV": {"HSE06": 1.67, "DD-r²SCAN": 2.22, "HISS": 1.95, "r²SCAN": 1.3}, "Marcus's_barrier_eV": {"HSE06": 0.49, "DD-r²SCAN": 1.03, "HISS": 0.67, "r²SCAN": 0.24}, "emitted_light_eV": {"HSE06": 1.08, "DD-r²SCAN": 1.6, "HISS": 1.31, "r²SCAN": 0.74}, "its_width_at_0_K_eV": {"HSE06": 0.5, "DD-r²SCAN": 0.52, "HISS": 0.53, "r²SCAN": 0.49}, "absorbed_light_that_frees_the_carrier_eV": {"HSE06": 2.27, "DD-r²SCAN": 2.84, "HISS": 2.6, "r²SCAN": 1.86}, "direct_multiphonon_cross_section_at_300_K_cm²": {"HSE06": 3.2e-19, "DD-r²SCAN": 5.6e-22, "HISS": 3.2e-20, "r²SCAN": 9.8e-18}, "its_range_among_the_hybrids_in_decades": 2.8, "in_HSE06": {"coupling_eV_per_u½Å": 0.011, "coupling_taken_at": "Tc_Si(+1)", "Sommerfeld_factor_at_300_K": 1.0, "coefficient_at_300_K_cm³_per_s": 3.8e-12, "cross_section_cm²": {"150 K": 2.8e-19, "450 K": 5.3e-19}, "its_activation_energy_near_300_K_eV": 0.02}}, "agreement_between_methods": {"the_level_lies": {"in the gap's lower half": "HSE06, DD-r²SCAN, HISS and r²SCAN"}, "the_lower_barrier_on_the_curves_is": {"the hole's": "HSE06, DD-r²SCAN, HISS and r²SCAN"}, "the_electron's_capture_is": {"inverted": "HSE06, DD-r²SCAN, HISS and r²SCAN"}, "the_hole's_capture_is": {"inverted": "HSE06, DD-r²SCAN, HISS and r²SCAN"}, "range_of_λ_among_the_hybrids_as_percent_of_its_mean": 8}, "atoms_in_HSE06": {"orbital_that_takes_the_carrier": "By Löwdin's projections at x = 0.5 and one k-point, which can make like atoms differ, it has 72% on Tc1 (mostly d) and 11% on N4 (mostly p), and 1% on the half of the atoms that is furthest from the defect.", "bonds_and_near_distances_that_change_most_Å_from_+1_to_0": ["N4–Tc1 1.916 → 2.015", "N5–Tc1 2.777 → 2.681", "Si3–N4 1.758 → 1.715", "Si2–N4 1.758 → 1.715", "Si1–N1 1.747 → 1.705", "N1–Tc1 1.832 → 1.869"], "columns": "atom | place at x = 0, in Å from the defect's middle | move to x = 1, in Å | moments at x = 0 and 1, in μB | Bader charges likewise", "nearest_atoms": ["Tc1 | 0.00 0.00 0.00 | 0.06 0.07 0.00 | 1.35 0.71 | 1.93 1.69", "N1 | 1.35 -1.24 0.00 | 0.04 0.00 0.00 | 0.04 0.00 | -1.86 -1.96", "N2 | -0.23 0.95 -1.61 | 0.01 0.01 -0.05 | 0.12 0.08 | -1.93 -2.03", "N3 | -0.23 0.95 1.61 | 0.01 0.01 0.05 | 0.12 0.08 | -1.93 -2.03", "N4 | -1.56 -1.10 0.00 | -0.01 0.01 0.00 | 0.13 0.02 | -1.94 -2.10", "N5 | 2.48 1.24 0.00 | -0.01 0.00 0.00 | -0.01 0.00 | -2.35 -2.34", "Si1 | 2.91 -0.45 0.00 | -0.01 -0.01 0.00 | 0.01 0.00 | 3.19 3.19", "Si2 | -2.38 -1.61 -1.48 | 0.02 0.01 0.03 | 0.02 0.01 | 3.19 3.19", "Si3 | -2.38 -1.61 1.48 | 0.02 0.01 -0.03 | 0.02 0.01 | 3.19 3.19"]}, "curves_in_HSE06": {"columns": "x | Q in u½Å | the cell's energy in eV above its own minimum, of Tc_Si(+1) | of Tc_Si(0). Brackets mark a point that the curve leaves out, as one charge's electrons are changing their state there or before it, and a dash one that wasn't obtained.", "points": ["-2.50 | -2.87 | 2.615 | 4.669", "-1.86 | -2.13 | 1.409 | 3.107", "-1.23 | -1.41 | 0.606 | 1.898", "-0.60 | -0.69 | 0.142 | 0.985", "0.00 | 0.00 | 0.000 | 0.388", "0.25 | 0.29 | 0.024 | 0.219", "0.50 | 0.57 | 0.097 | 0.097", "0.75 | 0.86 | 0.218 | 0.024", "1.00 | 1.15 | 0.386 | 0.000", "1.60 | 1.83 | 0.977 | 0.142", "2.23 | 2.56 | 1.889 | 0.603", "2.87 | 3.29 | 3.112 | 1.402", "3.54 | 4.06 | (4.457) | 2.602"]}, "host_crystal": {"primitive_cell_Å": ["0.0000 0.0000 -2.9061", "3.8027 -6.5865 0.0000", "-7.6055 0.0000 0.0000"], "supercell_matrix": [[0, 2, 1], [0, 1, -1], [-4, -1, 0]], "nearest_image_Å": 13.2, "means_over_directions_in_r²SCAN": {"optical_permittivity": 4.02, "static_permittivity": 7.75, "mean_longitudinal_optical_phonon_meV": 130}, "masses_of_one_band_and_valley_in_HSE06": {"electron": {"density_of_states": 0.71, "harmonic_mean": 0.47}, "hole": {"density_of_states": 1.0, "harmonic_mean": 0.96}}}, "run_times": ["HSE06 relaxation and search for lower electronic states in our DFT code, 3 runs (168 atoms): 21 to 34 s each on one H100.", "HSE06 in our DFT code: both charges' relaxations, the points of both curves, and the searches for lower electronic states (168 atoms): 180 s on one H100.", "HSE06 relaxation of the perfect supercell, and band edges in the primitive cell, in our DFT code (168 atoms): 27 s on one H200.", "HSE06 electron–phonon couplings with the band edges in our DFT code (168 atoms): 133 s on one H100.", "DD-r²SCAN in our DFT code: both charges' relaxations, the points of both curves, and the searches for lower electronic states (168 atoms): 227 s on one H100.", "DD-r²SCAN relaxation of the perfect supercell, and band edges in the primitive cell, in our DFT code (168 atoms): 17 s on one H200.", "HISS in our DFT code: both charges' relaxations, the points of both curves, and the searches for lower electronic states (168 atoms): 273 s on one H100.", "HISS relaxation of the perfect supercell, and band edges in the primitive cell, in our DFT code (168 atoms): 37 s on one H200.", "r²SCAN in our DFT code: both charges' relaxations, the points of both curves, and the searches for lower electronic states (168 atoms): 2,118 s on 32 vCPUs (Intel Xeon).", "r²SCAN relaxation of the perfect supercell, and band edges in the primitive cell, in our DFT code (168 atoms): 12 s on 32 vCPUs (AMD EPYC)."]}